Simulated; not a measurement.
{"formula": "Rh5Zn6Ga", "space_group": "Immm", "property": "optical response and colour of a metal", "method": {"name": "r²SCAN", "program": "dft", "known_error": "In our tests on 21 metals, its reflectance near 633 nm missed the measured one by 4 percentage points in the median, but by 19 to 28 in copper, TiN and AuAl₂, and in an earlier test by 38 in VN."}, "notes": ["The spectrum is that of independent particles, without local fields or spin–orbit coupling. The free electrons' damping isn't calculated, but taken as 0.1 eV. The transitions between bands are smeared by 0.1 eV, and their lifetimes, which would smooth peaks and dips, are left out.", "A reflectance is a flat surface's at normal incidence, and the colour is that of its mirror reflection in daylight. They and ε are means over polarisations. The film is free-standing and has that mean ε, and the sunlight is AM1.5G. The sphere is far smaller than the wavelength, and a value for a range is a mean over photon energy.", "The lowest plasmon is taken as the first energy at which ε₁ rises through zero with an ε₂ under 2, or under 5 if that zero is sharp. The strongest peak of energy loss can lie far higher. Over 8 eV ε₁ often grazes zero, so the plasmon can be many eV wide, and another zero could have counted. Its energy hasn't been tested against measurement."], "structure": {"cell": {"a": 4.151, "b": 6.3, "c": 12.401}, "sites": [["Rh", "2a", 0, 0, 0], ["Rh", "4i", 0, 0, 0.3534], ["Rh", "4j", 0.5, 0, 0.1717], ["Zn", "4h", 0, 0.2774, 0.5], ["Zn", "8l", 0, 0.2362, 0.1735], ["Ga", "2d", 0.5, 0, 0.5]], "relaxed_in": "r²SCAN", "starting_structure": "a calculated one from the Alexandria database"}, "values": {"unscreened_plasma_energy_of_free_electrons_eV": 4.26, "least_unscreened_plasma_energy_over_polarisations_eV": 3.53, "polarisation_of_plasmon_and_onset": "along a", "lowest_plasmon_eV": 14.65, "interband_onset_eV": null, "reflectance_percent": {"450 nm": 52, "550 nm": 58, "633 nm": 60, "650 nm": 60}, "permittivity_at_633_nm": {"ε1": -4.6, "ε2": 22}, "interband_ε2": {"0.5 eV": 58, "0.75 eV": 35, "1 eV": 29, "1.25 eV": 32, "1.5 eV": 28, "2 eV": 21, "3 eV": 10, "5 eV": 9.2}, "plasmonic_quality_−ε1/ε2_at_633_nm": 0.21, "colour_CIELAB": {"L*": 81, "a*": 0, "b*": 6, "C*": 6}, "sunlight_absorbed_by_an_opaque_piece_percent": 41, "daylight_through_a_10_nm_film_percent": 24, "width_of_hyperbolic_range_eV": 0.0, "absorption_of_a_small_sphere_in_water_um2_per_um3": {"400 to 700 nm": 19, "700 to 1350 nm": 4.9}, "mean_interband_ε2_from_800_to_2500_nm": 34}, "ground_state": {"method": "r²SCAN", "program": "dft", "energy_above_hull_meV_per_atom": 73, "magnetic_order": "none"}, "notes_on_the_results": {"notes": ["The free electrons' plasma energy is 4.26 eV (5.0 along a, 4.1 along b and 3.5 along c). The plasmon is given for light polarised along a, where the crystal conducts best. That polarisation's ε₁ first rises through zero at 3.79 eV, but with an ε₂ of 7.1 that is too damped to count as a plasmon. The lowest zero that is sharp, or has little loss, is the plasmon at 14.65 eV.", "Up to 8 eV, the mean ε₂ of the transitions between bands has a local peak of 11 at 5.4 eV. For light polarised along a, the ε₂ of the transitions between bands is already over 1 at 0.3 eV, the lowest energy that is looked at, so no onset is given. A clear window, in which it stays under 1 just above the plasmon, is looked for only where the plasmon lies under 5 eV.", "At 633 nm, depending on the polarisation, it reflects 58% along a, 62% along b and 58% along c, a contrast of 4 points.", "Between 0.5 and 5 eV, a small sphere of it in water absorbs with its most prominent peak at 3.92 eV, where its cross-section for each volume is 45 μm² per μm³ and ε is 0.45 + 6.7i for the polarisation that absorbs most. The sphere's plasmon needs ε₁ near −3.5 and a small ε₂.", "From 6.45 eV to 7.48 eV, ε₁ is negative for one polarisation and positive for another, and that is the widest of several such stretches. But to count as hyperbolic it has to be larger in size than ε₂ in both, and no such range is 0.05 eV wide. Within that stretch it comes nearest at 6.56 eV, where ε is 0.03 + 5.8i along a, 0.39 + 5.3i along b and −0.45 + 5.8i along c."]}, "run_times": {"this_property": ["r²SCAN single point with independent-particle optics (12 atoms, 432 k-points, 162 bands, k·p interpolation between the k-points): 3.1 min on 4 vCPUs (AMD EPYC)."]}}